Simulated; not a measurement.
{"step": "Al(Me-amd)Cl* → AlCl* + Me-amd*", "abbreviations": {"Me-amd": "N,N'-dimethylacetamidinate, C4H9N2"}, "face": "Ni₂Al₃(10-11)", "about": "Part of a network of reactions for the thermal atomic layer deposition of Ni2Al3 on itself. The slab was cut from the crystal at rev-vdW-DF2's lattice (a = 4.023, c = 4.895 Å), and is 8.5 Å thick, with its lowest 56% of atoms held and Al outermost. In rev-vdW-DF2 it had the lowest surface energy of 27 endings of 9 low-index faces that aren't polar, each in its smallest cell, at chemical potentials midway between those of the film's equilibria with its two neighbouring solids. In rev-vdW-DF2's tests of this slab with Cl, CO and an adatom, a finer k-mesh than the energies' moved an energy of adsorption by up to 0.01 eV (0.9%), a wider cell (where the site was the same) by 0.01 eV (0.9%), and more held layers by 0.04 eV (2.9%), where the percentages are of those energies' mean size.", "method": "Plane-wave PAW DFT in our DFT code. rev-vdW-DF2 made the structures and vibrations, from starts that learned potentials proposed, and r²SCAN+rVV10, optB88-vdW and RPBE are single points on those structures. optB88-vdW is close kin to rev-vdW-DF2, so their agreement shows little, and RPBE has no dispersion, so it binds large fragments too weakly. A star marks what is adsorbed. Each fragment is alone in its cell on a clean face, where a film that grows is crowded and rough. Energies are electronic, with no zero-point energy unless they say so. The slab is Al60Ni30, with its lowest 50 atoms held, in a cell of 1.21 nm² by 27.5 Å, with a dipole correction. Its k-mesh is 2×2 shifted for structures and 3×3 for energies, which are extrapolated from a Gaussian smearing of 0.2 eV. Each energy had a search for lower electronic states. rev-vdW-DF2's also tested for a magnet, and the other methods have spin only where it found one. Wavenumbers are with the slab held still, so by the reduced mass the stretch of a bond to one of its atoms is too low, by up to about half where that atom is much the lighter. Reactants and products are each at their lowest found, and apart, from runs that aren't among those timed here. Atoms count as bonded within 1.22 times the sum of their covalent radii plus 0.1 Å, and hollows of different stacking aren't told apart.", "search": "The learned potential PET-MAD began 32 scans, and refined the lowest, which it also tried at 24 other places. Another learned potential climbed from 32 copies of the lowest tops. DFT tried 3 of the lowest paths, and a lower one may exist. Moves between sites and conformers are taken to be faster than the step. One calculator jumped between all these structures, which is the likely cause of any warning on its trajectory's energy.", "known_errors": ["Against 15 barriers of small molecules on Ru, Rh, Ir and NiAl, derived from measurements (three are those of functionals that match molecular beams, one of them RPBE), the mean absolute error was 0.41 eV (46% of the mean size) in rev-vdW-DF2, 0.50 (55%) in r²SCAN+rVV10, 0.35 (39%) in optB88-vdW and 0.16 (18%) in RPBE. On average rev-vdW-DF2 put the 7 from the gas 0.56 eV (77%) too low, the 5 splittings on the surface 0.29 eV (31%) too low and the 3 recombinations 0.28 eV (22%) too high. In rev-vdW-DF2, 29 differences between them of over 0.2 eV (0.87 on average) were 58% off, and 86% had the right sign. So rev-vdW-DF2 missed our pass mark (0.2 eV and 25%, with differences under 50% off and 85% right in sign). RPBE met it. Trends between faces are barely tested. No measured case had a halogen, a precursor or a large ligand, or was on Mo or a silicide.", "In all 26 whole reactions that were checked against tabulated enthalpies (of metal halides, carbonyls and RuO₄), all four methods put the way from the gaseous precursor to the film too far uphill, by a mean 1.6 to 1.9 eV a molecule (47% to 57% of the mean size). Their spread doesn't show this error, and how it's shared among the steps is unknown.", "A random 162 steps were searched again on PET-MAD alone, about three times as hard and from another seed. In rev-vdW-DF2 its top was over 0.1 eV lower (about 14% of a typical barrier) in 24, and that much higher in 11. Only 10 of the lower ones were converged saddles that lead to the products, and those were at most 0.5 eV lower.", "As a test of the program alone, VASP made r²SCAN+rVV10 single points on the same structures for 1099 steps of smaller fragments without spin. Its barriers differed from our DFT code's by a mean 0.004 eV (0.6% of their mean size), and by at most 0.03."], "outcome": "The top is a saddle that was converged on DFT's forces, with a negative curvature along its mode. DFT relaxations from its two sides gave the structures before and after it. Those could stop at 0.05 eV/Å, so either may be a shelf and no true minimum.", "top_above_the_reactants_eV": {"rev-vdW-DF2": 0.77, "r²SCAN+rVV10": 0.87, "optB88-vdW": 0.81, "RPBE": 0.54, "range": "0.33 eV, 44% of their mean size (0.10 eV without RPBE)"}, "reaction_energy_eV": {"rev-vdW-DF2": 0.08, "r²SCAN+rVV10": 0.09, "optB88-vdW": 0.15, "RPBE": -0.53, "range": "0.68 eV, 320% of their mean size (0.07 eV without RPBE)", "signs": "differ, but only by RPBE's"}, "rates": {"about": "By transition-state theory, at kT/h over the highest in free energy of the top and the two sides, with no tunnelling, diffusion or count of equivalent paths. Where two fragments meet, a constant is per site, and is to be multiplied by both coverages. The adsorbate's atoms vibrate harmonically on a rigid slab, with imaginary modes and those under 50 cm⁻¹ raised to that, which understates the entropy of what is loosely bound.", "°C": [200, 300, 400], "forward": {"rev-vdW-DF2_zero_point_change_to_the_top_eV": 0.01, "rev-vdW-DF2_prefactor_over_the_top_at_300_°C_per_s": "5.9e+13", "log10_rate_constant_per_s": {"rev-vdW-DF2": [5.4, 6.9, 8.0], "r²SCAN+rVV10": [4.3, 6.0, 7.2], "optB88-vdW": [4.9, 6.5, 7.6], "RPBE": [7.8, 8.9, 9.7], "range": [3.5, 2.9, 2.5], "range_without_RPBE": [1.1, 0.9, 0.8]}}, "backward": {"rev-vdW-DF2_zero_point_change_to_the_top_eV": -0.01, "rev-vdW-DF2_prefactor_over_the_top_at_300_°C_per_s": "1.0e+12", "log10_rate_constant_per_s": {"rev-vdW-DF2": [4.7, 6.0, 6.9], "r²SCAN+rVV10": [3.7, 5.1, 6.2], "optB88-vdW": [5.0, 6.2, 7.1], "RPBE": [0.6, 2.6, 4.0], "range": [4.4, 3.6, 3.1], "range_without_RPBE": [1.3, 1.1, 0.9]}}}, "in_rev-vdW-DF2": {"apart": {"Al(Me-amd)Cl*": "Al to 3 Al; N to 1 Al (×2); C to 1 Al", "AlCl*": "Al to 4 Al", "Me-amd*": "N to 1 Al (×2)"}, "along_the_path": {"before": {"eV_against_the_top_on_the_structures_mesh": -0.09, "parting_Al1–N12_Å": 2.12, "bonded": "Al to 2 Al; N to 1 Al (×2)"}, "top": {"eV_against_the_top_on_the_structures_mesh": 0.0, "parting_Al1–N12_Å": 2.65, "bonded": "Al to 2 Al; N to 1 Al (×2)"}, "after": {"eV_against_the_top_on_the_structures_mesh": -0.68, "parting_Al1–N12_Å": 4.19, "bonded": "Al to 4 Al; N to 1 Al (×2)"}}, "at_the_top": {"bonds_to_the_slab_Å": {"Al1–Al(s)": [2.51, 2.58], "N6–Al(s)": [1.98], "N12–Al(s)": [2.0]}, "own_bonds_Å": {"C2–N6": 1.47, "N6–C7": 1.33, "C7–C8": 1.5, "C7–N12": 1.36, "N12–C13": 1.48, "Al1–Cl17": 2.17}, "bader_charge_e": -1.4, "bader_charges_e": {"Al1": 0.42, "C2": 0.32, "N6": -1.36, "C7": 0.98, "C8": 0.01, "N12": -1.38, "C13": 0.29, "Cl17": -0.83}, "work_function_eV": {"clean": 3.87, "with_it": 3.66}, "largest_move_of_a_slab_atom_Å": 0.38, "wavenumbers_cm-1": "101i 47 55 70 97 108 120 135 159 187 195 223 233 247 266 310 360 434 483 520 554 611 814 953 1002 1023 1078 1090 1105 1130 1139 1337 1354 1378 1403 1412 1432 1435 1438 1449 1464 1498 2904 2912 2946 2969 2981 2994 3007 3031 3066", "structure_Å": "Al1 0.00 0.00 2.13; C2 -4.06 1.45 2.88; H3 -3.58 1.66 3.85; H4 -5.11 1.17 3.05; H5 -4.06 2.39 2.31; N6 -3.32 0.44 2.12; C7 -2.98 -0.68 2.76; C8 -3.47 -0.95 4.16; H9 -4.41 -0.43 4.36; H10 -2.72 -0.60 4.89; H11 -3.62 -2.02 4.32; N12 -2.14 -1.57 2.16; C13 -1.68 -2.71 2.97; H14 -2.47 -3.48 3.08; H15 -0.83 -3.17 2.45; H16 -1.33 -2.39 3.96; Cl17 0.10 0.17 4.29; Al(s) -0.33 1.52 0.08; Al(s) 0.62 -1.32 0.09; Al(s) -2.95 0.80 0.21; Al(s) -2.24 -1.98 0.21"}}, "run_times": ["a search for a fragment's poses with the learned potential PET-MAD (107 atoms): 1,090 s on 16 vCPUs (Intel Xeon).", "a search for a step's saddles with the learned potential PET-MAD (107 atoms): 868 s on 16 vCPUs (AMD EPYC).", "rev-vdW-DF2 search for a saddle and its ends in our DFT code, with the learned potential PET-MAD choosing the steps, 2 runs (107 atoms): 337 to 2,102 s each on 16 vCPUs (AMD EPYC, Intel Xeon).", "rev-vdW-DF2 relaxation of a slab in our DFT code (90 atoms): 31 s on 16 vCPUs (AMD EPYC).", "rev-vdW-DF2 single point on a slab in our DFT code, with a search for lower electronic states, 3 runs (90 to 107 atoms): 22 to 587 s each on 16 vCPUs (AMD EPYC, Intel Xeon).", "r²SCAN+rVV10 single point on a slab in our DFT code, with a search for lower electronic states, 2 runs (90 to 107 atoms): 197 to 209 s each on 16 vCPUs (Intel Xeon).", "optB88-vdW single point on a slab in our DFT code, with a search for lower electronic states, 2 runs (90 to 107 atoms): 64 to 123 s each on 16 vCPUs (AMD EPYC, Intel Xeon).", "RPBE single point on a slab in our DFT code, with a search for lower electronic states, 2 runs (90 to 107 atoms): 69 to 205 s each on 16 vCPUs (Intel Xeon).", "searches for saddles and their ends with a learned potential, and not DFT (107 atoms): 24 s on one shared H100.", "rev-vdW-DF2 force constants of an adsorbate by finite differences in our DFT code, 3 runs (107 atoms): 541 to 1,295 s each on 16 vCPUs (AMD EPYC, Intel Xeon)."]}